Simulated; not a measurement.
{"molecule": "ReH", "what": "The cross section and rate for the ionisation of rhenium monohydride by electrons, with its polarisability, in the gas", "formula": "HRe", "about": "Each species is calculated as one molecule in vacuum, in its lowest form found. Molecules are chosen to fill series, and some have never been made.", "series": ["The ions of MH, in the gas", "The ions of ReX, in the gas", "The ions of ReOₙH, in the gas", "The ions of ReHₙ, in the gas"], "method": {"structure": "The lowest form found of the neutral, a quintet, from starts that the learned potential OrbMol-v2 proposed. It was relaxed in ωB97X-D3(BJ), in PySCF.", "cross_section": "The binary-encounter-Bethe (BEB) model of Kim and Rudd (Phys. Rev. A 50, 3954), a formula with no fitted constant, on the binding and kinetic energies of Hartree–Fock orbitals from PySCF 2.15.1. Those are in def2-TZVP. The level with the largest share (79%) of the orbital that ωB97X-D3(BJ)'s ion lacks is moved to ωB97M-V's vertical ionisation energy, as is any that lies above that, and the others keep Hartree–Fock's energies, which are often too deep. The rates depend strongly on those levels, so they're rougher than the peak. It's the total over all the ions that a collision gives, but leaves out excitation followed by autoionisation. Orbitals of like energies are listed together. Atoms beyond Ne have that basis uncontracted, and SBKJC core potentials, after Huo and Kim (Chem. Phys. Lett. 319, 576). Ionisation from those cores is left out.", "on_G₀W₀'s_levels": "The same sum, on ωB97X-D3(BJ)'s orbitals in that basis, with their binding energies from PySCF's G₀W₀ (density-fitted, by analytic continuation), and with no level moved. Each estimates a band of the photoelectron spectrum, without spin–orbit coupling, though beyond about 20 eV a real band often breaks up into satellites. Levels that DFT puts deeper than 40 eV only keep DFT's energies, and are marked so. A level's make-up is Löwdin's, in the free atoms' orbitals. Each spin has levels of its own, which only roughly stand for the ion's multiplets.", "dipole_and_polarisability": "ωB97M-V without its VV10 term, in PySCF, with all electrons in x2c-TZVPPall and diffuse functions. The polarisability is the electronic part alone, from the dipole in small static fields."}, "checks_against_measurements": ["On 1 measured peak cross section of a transition metal's compound, BEB on Hartree–Fock's levels is off by 0.30 Å² (2.0%), but that is too few to judge. BEB on G₀W₀'s levels is off by 9.7%.", "The rates, and the cross sections away from the peak, aren't checked.", "On 23 measured first photoelectron bands of transition metals' compounds (mostly closed shells), G₀W₀ is off by a mean of 0.25 eV (2.6%) and at most 0.7 eV, which passes the limit of 5% that was set beforehand. Their deeper levels aren't checked.", "On 16 measured polarisabilities (of hydrides, halides, three metallocenes and OsO4), ωB97M-V is off by a mean of 0.31 Å³ (3.6%), which passes the limit of 6% that was set beforehand, as do its trends. It had no case like this one, so this counts as unchecked."], "vertical_ionisation_energy_eV": {"ωB97M-V": 7.61, "PBE0-D3(BJ)": 7.27, "r²SCAN-D4": 7.2, "B2GP-PLYP-D3(BJ)": 7.46, "CCSD(T)": 7.38}, "Hartree–Fock_orbitals_[binding_eV,kinetic_eV,electrons]": [[6.1, 10.1, 1, "moved to the ionisation energy"], [10.0, 23.7, 1], [12.3, 51.0, 4], [13.3, 19.9, 1], [13.6, 33.6, 1], [53.8, 54.5, 3], [61.7, 52.5, 3], [97.7, 40.3, 1], [103.1, 38.8, 1]], "BEB_cross_section_Å²": {"8 eV": 0.09, "10 eV": 0.553, "12 eV": 1.1, "15 eV": 2.19, "20 eV": 3.74, "30 eV": 5.37, "50 eV": 6.22, "70 eV": 6.19, "100 eV": 5.8, "200 eV": 4.45, "500 eV": 2.58, "1000 eV": 1.56}, "its_peak": {"eV": 57, "Å²": 6.25}, "BEB_rate_coefficient_for_Maxwellian_electrons_m³_per_s": {"kT = 2 eV": {"value": 6.3e-16, "with_the_methods'_highest_and_lowest_ionisation_energies": [6.3e-16, 8.1e-16]}, "kT = 3 eV": {"value": 3.4e-15, "with_the_methods'_highest_and_lowest_ionisation_energies": [3.4e-15, 4e-15]}, "kT = 5 eV": {"value": 1.6e-14, "with_the_methods'_highest_and_lowest_ionisation_energies": [1.6e-14, 1.7e-14]}, "kT = 10 eV": {"value": 6e-14, "with_the_methods'_highest_and_lowest_ionisation_energies": [6e-14, 6.4e-14]}}, "on_G₀W₀'s_levels": {"G₀W₀_levels_[binding_eV,kinetic_eV,electrons,make-up]": [[6.8, 20.6, 1, "70% Re 6s, 29% Re 5d"], [9.0, 25.7, 1, "62% Re 6s, 36% Re 5d"], [9.6, 49.2, 2, "100% Re 5d"], [9.9, 48.7, 2, "100% Re 5d"], [12.1, 22.6, 1, "59% H 1s, 26% Re 5d"], [12.7, 26.6, 1, "49% H 1s, 37% Re 5d"], [50.2, 54.1, 3, "100% Re 5p", "DFT's"], [53.4, 53.2, 3, "100% Re 5p", "DFT's"], [88.8, 40.6, 1, "99% Re 5s", "DFT's"], [91.1, 40.1, 1, "99% Re 5s", "DFT's"]], "BEB_cross_section_Å²": {"8 eV": 0.26, "10 eV": 0.83, "12 eV": 1.8, "15 eV": 3.27, "20 eV": 5.07, "30 eV": 6.9, "50 eV": 7.79, "70 eV": 7.71, "100 eV": 7.18, "200 eV": 5.45, "500 eV": 3.12, "1000 eV": 1.87}, "its_peak": {"eV": 56, "Å²": 7.81}, "BEB_rate_coefficient_for_Maxwellian_electrons_m³_per_s": {"kT = 2 eV": 1e-15, "kT = 3 eV": 5.2e-15, "kT = 5 eV": 2.2e-14, "kT = 10 eV": 8e-14}, "agreement": "Its first level, at 6.82 eV, is 10% below ωB97M-V's vertical ionisation energy without its spin–orbit shift. Its peak is 25% above that on Hartree–Fock's levels, and its rate at kT = 3 eV is 53% above theirs."}, "in_ωB97M-V": {"dipole_moment_D": 1.36, "mean_polarisability_Å³": 9.1}, "atoms_in_ωB97X-D3(BJ)_Å": "Re 0.000 0.000 0.000; H 0.577 0.473 1.458", "run_times": ["ωB97X-D3(BJ) relaxations of a neutral species, with its vibrations, and its single points in four functionals and with spin–orbit coupling, and its ions at that structure, its Hartree–Fock orbitals and its dipole in small fields, in PySCF (2 atoms): 199 s on 4 vCPUs (AMD EPYC).", "ωB97X-D3(BJ) single points of a neutral and its cation, with the neutral's Hartree–Fock orbitals and G0W0 levels, in PySCF (2 atoms): 15 s on 4 vCPUs (AMD EPYC)."]}